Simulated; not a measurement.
{"formula": "Sc9MgHf2", "space_group": "P4/mmm", "property": "magnetic ground state among collinear orders", "method": {"name": "r²SCAN", "program": "dft", "known_error": "On metals with no moment on V to Ni or in an f shell in our tests, it told rightly whether a magnet has a net moment or is an antiferromagnet in 4 of 7, gave moments to 7 of 18 that have no magnetic order, and made weak magnets' moments several times too large. Its competing phases and elements may have used any of our builds. Put on one zero, their energies agreed within 0.13 meV per atom in nine of ten, but about one magnetic run in fifty ended in another state."}, "notes": ["The moments are spins alone, and a site's is that within a sphere whose radius is about 0.4 of its atom's shortest bond.", "A label such as Sc2 counts that element's sites, in the structure's order.", "The values with spin–orbit coupling rest on a further run, with no atom moved and the spins started along c. All the others leave it out."], "caution": "Some of these results are doubtful; see the notes after them.", "values": {"magnetic_order": "antiferromagnetic", "kind_of_order_is_decided_in_this_method": false, "net_moment_μB_per_formula_unit": 0.0, "site_moments_μB": {"Sc2": [0.36, -0.36], "Sc4": [0.24, -0.24], "Hf": [0.08, -0.08]}, "with_spin_orbit": {"sizes_of_spin_moments_μB": {"Sc": {"from": 0.0, "to": 0.29}}}, "without_it_on_the_same_k_points": {"sizes_of_spin_moments_μB": {"Sc": {"from": 0.0, "to": 0.36}}}, "list_of_orders": [{"order": "the ground state's order (spins opposed in all of the Sc2–Sc4 pairs at 4.44 Å and all of the Sc4–Sc4 pairs at 4.75 Å)", "energy_meV_per_magnetic_atom": -1.8}, {"order": "spins opposed in all of the Sc2–Sc4 pairs at 4.44 Å and none of the Sc4–Sc4 pairs at 4.75 Å", "energy_meV_per_magnetic_atom": 0}, {"order": "spins opposed in all of the Sc4–Sc4 pairs at 4.75 Å (0.2 μB on only 2/3 of the Sc)", "energy_meV_per_magnetic_atom": 4.0}]}, "structure": {"cell": {"a": 4.611, "c": 13.628}, "sites": [["Sc", "1a", 0, 0, 0], ["Sc", "2e", 0, 0.5, 0.5], ["Sc", "2g", 0, 0, 0.3301], ["Sc", "4i", 0, 0.5, 0.1742], ["Mg", "1c", 0.5, 0.5, 0], ["Hf", "2h", 0.5, 0.5, 0.3359]], "relaxed_in": "r²SCAN", "starting_structure": "a calculated one from the Alexandria database"}, "ground_state": {"method": "r²SCAN", "program": "dft", "energy_above_hull_meV_per_atom": 89}, "notes_on_the_results": {"notes": ["By their coarse meshes of k-points, the list's energies can be several meV off.", "The magnetic order is undecided, since the lowest states are too close to rank with confidence. One of them has a net moment of 0.5 μB per formula unit, and the values are for another. Spins are parallel out to 3.26 Å, and opposed in all of the Sc2–Sc4 pairs at 4.44 Å and in none of the Sc2–Sc2 pairs at 4.61 Å. The spins form alternating (001) layers, 4.4 to 4.7 Å apart. DFT often gives a metal weak moments that the real one lacks, so this one's may not be real.", "This is the lowest state found from 23 collinear starts. The list's distances and energies, per magnetic atom, are from rougher runs with fewer k-points, on the structure relaxed from parallel spins. With the full k-points, and relaxed only where that promised a gain, this state lies 1.4 meV per magnetic atom below parallel spins. Relaxing this order promised next to no gain, so its structure is the one to which the parallel start relaxed. The list leaves out the state without moments, which lies at +6.3. The atoms that count as magnetic here are 2/3 of the Sc."]}}